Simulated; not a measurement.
{"formula": "MoRu3", "space_group": "Pmmn", "property": "band gap", "method": {"name": "HSE06, without phonons or spin–orbit coupling", "program": "dft", "known_error": "In our tests HSE06 closed several narrow gaps, of up to 0.3 eV, and an optical one of 0.75 eV. A zero can also be false where the real crystal has a lower symmetry."}, "caution": "The crystal's structure or ground state is in some doubt; see the notes after the results.", "values": {"band_gap_eV": 0.0}, "structure": {"origin_choice": 2, "cell": {"a": 5.44, "b": 13.132, "c": 4.712}, "sites": [["Mo", "2a", 0.25, 0.25, 0.0049], ["Mo", "4e", 0.25, 0.5893, 0.6614], ["Ru", "2b", 0.25, 0.75, 0.0059], ["Ru", "4e", 0.25, 0.0838, 0.3381], ["Ru", "4f", 0.0019, 0.25, 0.4998], ["Ru", "8g", 0.003, 0.0851, 0.8353]], "relaxed_in": "r²SCAN", "starting_structure": "a calculated one from the Alexandria database"}, "ground_state": {"method": "r²SCAN", "program": "dft", "energy_above_hull_meV_per_atom": 61, "band_gap_eV": 0.0, "magnetic_order": "none"}, "notes_on_the_results": {"notes": ["The remaining notes are on the crystal's structure and ground state.", "The crystal lies 61 meV per atom above another structure of this formula, one from the Materials Project in space group P6_3/mmc."]}, "run_times": {"this_property": ["HSE06 single point with band energies (24 atoms, 50 k-points, bands at 13 k-points): 2.9 min on 16 vCPUs (Intel Xeon)."]}}